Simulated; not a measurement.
{"step": "Me-amd* → CH3NC(CH3)NCH2* + H*", "abbreviations": {"Me-amd": "N,N'-dimethylacetamidinate, C4H9N2"}, "face": "Ni(111)", "about": "Part of a network of reactions for the thermal atomic layer deposition of Ni on itself. The slab was cut from the crystal at rev-vdW-DF2's lattice (a = 3.497 Å), and is 6.1 Å thick, with its lowest 50% of atoms held. It's a magnet in rev-vdW-DF2, with up to 0.7 μB on an atom, and the learned potentials that proposed its structures take no spin. In rev-vdW-DF2's tests of this slab with Cl, CO and an adatom, a finer k-mesh than the energies' moved an energy of adsorption by up to 0.01 eV (0.8%), a wider cell (where the site was the same) by 0.007 eV (0.4%), and more held layers by 0.01 eV (0.6%), where the percentages are of those energies' mean size. r²SCAN+rVV10 makes the clean slab a stronger magnet than rev-vdW-DF2 does (0.81 μB an atom against 0.65), and can stand apart on it: counted from CH₄ and H₂, it puts a C atom 0.48 eV higher, against at most 0.13 on the pure metals without spin.", "method": "Plane-wave PAW DFT in our DFT code. rev-vdW-DF2 made the structures and vibrations, from starts that learned potentials proposed, and r²SCAN+rVV10, optB88-vdW and RPBE are single points on those structures. optB88-vdW is close kin to rev-vdW-DF2, so their agreement shows little, and RPBE has no dispersion, so it binds large fragments too weakly. A star marks what is adsorbed. Each fragment is alone in its cell on a clean face, where a film that grows is crowded and rough. Energies are electronic, with no zero-point energy unless they say so. The slab is Ni64, with its lowest 32 atoms held, in a cell of 0.85 nm² by 25 Å, with a dipole correction. Its k-mesh is 2×2 shifted for structures and 3×3 shifted for energies, which are extrapolated from a Gaussian smearing of 0.2 eV. Each energy had a search for lower electronic states. rev-vdW-DF2's also tested for a magnet, and the other methods have spin only where it found one. Wavenumbers are with the slab held still, so by the reduced mass the stretch of a bond to one of its atoms is too low, by up to about half where that atom is much the lighter. Reactants and products are each at their lowest found, and apart, from runs that aren't among those timed here. Atoms count as bonded within 1.22 times the sum of their covalent radii plus 0.1 Å, and hollows of different stacking aren't told apart.", "search": "The learned potential PET-MAD began 18 scans and 40 guesses with the bonds half made, and refined the lowest, which it also tried at 24 other places. Another learned potential climbed from 32 copies of the lowest tops. DFT tried 2 of the lowest paths, and a lower one may exist. Moves between sites and conformers are taken to be faster than the step. One calculator jumped between all these structures, which is the likely cause of any warning on its trajectory's energy.", "known_errors": ["Against 15 barriers of small molecules on Ru, Rh, Ir and NiAl, derived from measurements (three are those of functionals that match molecular beams, one of them RPBE), the mean absolute error was 0.41 eV (46% of the mean size) in rev-vdW-DF2, 0.50 (55%) in r²SCAN+rVV10, 0.35 (39%) in optB88-vdW and 0.16 (18%) in RPBE. On average rev-vdW-DF2 put the 7 from the gas 0.56 eV (77%) too low, the 5 splittings on the surface 0.29 eV (31%) too low and the 3 recombinations 0.28 eV (22%) too high. In rev-vdW-DF2, 29 differences between them of over 0.2 eV (0.87 on average) were 58% off, and 86% had the right sign. So rev-vdW-DF2 missed our pass mark (0.2 eV and 25%, with differences under 50% off and 85% right in sign). RPBE met it. Trends between faces are barely tested. No measured case had a halogen, a precursor or a large ligand, or was on Mo or a silicide.", "A random 162 steps were searched again on PET-MAD alone, about three times as hard and from another seed. In rev-vdW-DF2 its top was over 0.1 eV lower (about 14% of a typical barrier) in 24, and that much higher in 11. Only 10 of the lower ones were converged saddles that lead to the products, and those were at most 0.5 eV lower.", "As a test of the program alone, VASP made r²SCAN+rVV10 single points on the same structures for 1099 steps of smaller fragments without spin. Its barriers differed from our DFT code's by a mean 0.004 eV (0.6% of their mean size), and by at most 0.03."], "outcome": "The top is a saddle that was converged on DFT's forces, with a negative curvature along its mode. DFT relaxations from its two sides gave the structures before and after it. Those could stop at 0.05 eV/Å, so either may be a shelf and no true minimum.", "top_above_the_reactants_eV": {"rev-vdW-DF2": 0.55, "r²SCAN+rVV10": 0.64, "optB88-vdW": 0.65, "RPBE": 0.69, "range": "0.14 eV, 22% of their mean size (0.10 eV without RPBE)"}, "reaction_energy_eV": {"rev-vdW-DF2": -0.19, "r²SCAN+rVV10": -0.1, "optB88-vdW": -0.12, "RPBE": -0.04, "range": "0.15 eV, 133% of their mean size (0.09 eV without RPBE)", "signs": "agree"}, "rates": {"about": "By transition-state theory, at kT/h over the highest in free energy of the top and the two sides, with no tunnelling, diffusion or count of equivalent paths. Where two fragments meet, a constant is per site, and is to be multiplied by both coverages. The adsorbate's atoms vibrate harmonically on a rigid slab, with imaginary modes and those under 50 cm⁻¹ raised to that, which understates the entropy of what is loosely bound.", "°C": [200, 300, 400], "forward": {"rev-vdW-DF2_zero_point_change_to_the_top_eV": -0.17, "rev-vdW-DF2_prefactor_over_the_top_at_300_°C_per_s": "7.8e+12", "log10_rate_constant_per_s": {"rev-vdW-DF2": [8.7, 9.5, 10.1], "r²SCAN+rVV10": [7.8, 8.7, 9.4], "optB88-vdW": [7.6, 8.6, 9.3], "RPBE": [7.3, 8.3, 9.1], "range": [1.4, 1.2, 1.0], "range_without_RPBE": [1.1, 0.9, 0.8]}}, "backward": {"rev-vdW-DF2_zero_point_change_to_the_top_eV": -0.02, "rev-vdW-DF2_prefactor_over_the_top_at_300_°C_per_s": "1.3e+13", "log10_rate_constant_per_s": {"rev-vdW-DF2": [5.4, 6.8, 7.8], "r²SCAN+rVV10": [5.4, 6.8, 7.8], "optB88-vdW": [5.1, 6.6, 7.6], "RPBE": [5.6, 7.0, 7.9], "range": [0.5, 0.4, 0.3], "range_without_RPBE": [0.3, 0.2, 0.2]}}}, "in_rev-vdW-DF2": {"apart": {"Me-amd*": "N to 1 Ni; N to 2 Ni", "CH3NC(CH3)NCH2*": "C to 1 Ni; N to 2 Ni; N to 1 Ni", "H*": "H to 3 Ni"}, "along_the_path": {"before": {"eV_against_the_top_on_the_structures_mesh": -0.56, "parting_C12–H14_Å": 1.11, "bonded": "N to 1 Ni; N to 2 Ni"}, "top": {"eV_against_the_top_on_the_structures_mesh": 0.0, "parting_C12–H14_Å": 1.52, "bonded": "N to 1 Ni; N to 2 Ni; C to 1 Ni; H to 1 Ni"}, "after": {"eV_against_the_top_on_the_structures_mesh": -0.54, "parting_C12–H14_Å": 2.44, "bonded": "N to 1 Ni; N to 2 Ni; C to 1 Ni; H to 3 Ni"}}, "at_the_top": {"bonds_to_the_slab_Å": {"N5–Ni(s)": [1.93], "N11–Ni(s)": [1.99, 2.0], "C12–Ni(s)": [2.07], "H14–Ni(s)": [1.54]}, "own_bonds_Å": {"C1–N5": 1.46, "N5–C6": 1.31, "C6–C7": 1.5, "C6–N11": 1.38, "N11–C12": 1.45}, "bader_charge_e": -0.5, "bader_charges_e": {"C1": 0.33, "N5": -1.11, "C6": 0.99, "C7": 0.02, "N11": -1.08, "C12": 0.19}, "work_function_eV": {"clean": 5.33, "with_it": 3.64}, "d_band_centre_of_the_bonded_atoms_when_clean_eV": -1.46, "moment_of_the_cell_μB": {"clean": 41.45, "with_it": 40.93}, "largest_move_of_a_slab_atom_Å": 0.16, "wavenumbers_cm-1": "981i 53 69 87 120 130 168 220 232 284 306 348 378 496 524 531 637 765 823 948 1000 1020 1074 1094 1117 1138 1166 1292 1350 1380 1403 1412 1422 1437 1448 1533 1741 2899 2909 2942 2963 2966 2985 3010 3058", "structure_Å": "C1 0.00 0.00 2.97; H2 -0.73 -0.11 3.79; H3 -0.25 0.91 2.41; H4 1.01 0.14 3.40; N5 -0.02 -1.14 2.06; C6 0.00 -2.36 2.53; C7 0.06 -2.69 3.99; H8 0.70 -3.58 4.15; H9 0.47 -1.86 4.58; H10 -0.94 -2.93 4.38; N11 -0.02 -3.39 1.61; C12 -0.10 -4.77 2.04; H13 -0.90 -4.93 2.79; H14 -0.96 -5.73 1.23; H15 0.84 -5.20 2.40; Ni(s) -0.02 -0.94 0.14; Ni(s) -1.26 -3.13 0.04; Ni(s) 1.22 -3.17 0.07; Ni(s) -0.01 -5.37 0.07"}}, "run_times": ["a search for a fragment's poses with the learned potential PET-MAD (79 atoms): 631 s on 16 vCPUs (AMD EPYC).", "a search for a step's saddles with the learned potential PET-MAD (79 atoms): 471 s on 16 vCPUs (Intel Xeon).", "rev-vdW-DF2 search for a saddle and its ends in our DFT code, with the learned potential PET-MAD choosing the steps (79 atoms): 2,300 s on 16 vCPUs (Intel Xeon).", "rev-vdW-DF2 relaxation of a slab in our DFT code (64 atoms): 78 s on 16 vCPUs (AMD EPYC).", "rev-vdW-DF2 single point on a slab in our DFT code, with a search for lower electronic states, 3 runs (64 to 79 atoms): 123 to 510 s each on 16 vCPUs (AMD EPYC, Intel Xeon).", "r²SCAN+rVV10 single point on a slab in our DFT code, with a search for lower electronic states, 2 runs (64 to 79 atoms): 859 to 1,210 s each on 16 vCPUs (AMD EPYC, Intel Xeon).", "optB88-vdW single point on a slab in our DFT code, with a search for lower electronic states, 2 runs (64 to 79 atoms): 454 to 463 s each on 16 vCPUs (Intel Xeon).", "RPBE single point on a slab in our DFT code, with a search for lower electronic states, 2 runs (64 to 79 atoms): 187 to 460 s each on 16 vCPUs (Intel Xeon).", "searches for saddles and their ends with a learned potential, and not DFT (79 atoms): 26 s on one shared H100.", "rev-vdW-DF2 force constants of an adsorbate by finite differences in our DFT code, 3 runs (79 atoms): 516 to 1,294 s each on 16 vCPUs (AMD EPYC, Intel Xeon)."]}